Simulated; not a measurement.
{"formula": "SnSO4", "space_group": "Pnma", "property": "orbital make-up of the electronic states", "method": {"name": "r²SCAN+rVV10, with Löwdin's projections of the states", "program": "our DFT code", "known_error": "In our tests on 61 crystals, our DFT code and VASP agreed within 0.05 eV on a centre and 1 point on a share nine times in ten, but another choice of orbitals often changes a share by 10 to 60% of itself, and typically moves a centre by 0.1 eV, or by 0.3 for an early metal's d and 0.7 for a metal's p."}, "notes": ["Our DFT code projects the states on free atoms' orbitals, made orthogonal by Löwdin's method, and our own script averages over energy, so counts and shares are approximate.", "A shell's centre is the mean energy of the middle 80% of its filled states, over all its element's atoms, and its marks are the means around their 10% and 90% points. Its count includes its share of the bonds, so a formally empty shell has one too.", "What a shell has below the lowest energy that is counted, as in the 2s bands of N, O and F, is left out, so its count can be short.", "Energies are from the valence-band top, and states are counted down to −12 eV, or −17 for Sn 5s. A shell may have gaps between its marks, so its centre is a mean and needn't be a level. Weight in a distant band can pull a mark far out, and the centre too.", "The shares of the highest filled and the lowest empty state are means over any states that are degenerate with them. Those within 0.3 eV can differ, since a flatter band nearby can outweigh that state.", "The rest of the states lies in shells that aren't named, such as most elements' outer s, or in no orbital, as between the atoms.", "These states are calculated without spin–orbit coupling, which would split Sn 5p.", "The remaining notes are on the crystal's structure and ground state.", "The gap in r²SCAN+rVV10 is typically 20 to 30% too narrow, by our tests."], "structure": {"cell": {"a": 8.75, "b": 5.339, "c": 7.093}, "sites": [["Sn", "4c", 0.2153, 0.25, 0.2167], ["S", "4c", 0.0775, 0.25, 0.6767], ["O", "4c", 0.2014, 0.25, 0.5317], ["O", "4c", 0.4244, 0.25, 0.9036], ["O", "8d", 0.1002, 0.0229, 0.7963]], "relaxed_in": "r²SCAN+rVV10", "starting_structure": "a calculated one from the Materials Project"}, "values": {"filled_shells": {"Sn 5s": {"electrons_per_atom": 1.8, "centre_eV": -2.96, "lower_mark_eV": -8.6, "upper_mark_eV": -0.3}, "Sn 5p": {"electrons_per_atom": 0.9, "centre_eV": -4.17, "lower_mark_eV": -9.1, "upper_mark_eV": -0.5}, "S 3p": {"electrons_per_atom": 1.2, "centre_eV": -6.9, "lower_mark_eV": -8.1, "upper_mark_eV": -4.6}, "O 2p": {"electrons_per_atom": 4.9, "centre_eV": -3.71, "lower_mark_eV": -7.7, "upper_mark_eV": -1.2}}, "shares_within_0.3_eV_of_the_valence_band_top_percent": {"O 2p": 47, "Sn 5s": 40, "Sn 5p": 10, "the rest": 2}, "shares_within_0.3_eV_of_the_conduction_band_bottom_percent": {"Sn 5p": 77, "O 2p": 5, "S 3p": 3, "Sn 5s": 1, "the rest": 15}, "shares_of_the_highest_filled_state_percent": {"O 2p": 48, "Sn 5s": 40, "Sn 5p": 10, "the rest": 2}, "shares_of_the_lowest_empty_state_percent": {"Sn 5p": 77, "O 2p": 4, "S 3p": 2, "the rest": 16}}, "ground_state": {"method": "r²SCAN+rVV10", "program": "our DFT code", "energy_above_hull_meV_per_atom": 54, "magnetic_order": "none"}, "notes_on_the_results": {"notes": ["The remaining notes are on the crystal's structure and ground state.", "The crystal's relaxation began in space group P2_1/c with 24 atoms in the primitive cell, and ended within 0.03 Å of the higher symmetry of space group Pnma."]}, "run_times": {"this_property": ["Our DFT code, r²SCAN+rVV10 single point with density of states (24 atoms, 60 k-points, 616-point k-mesh for the density of states): 35 s on 16 vCPUs (AMD EPYC)."]}}